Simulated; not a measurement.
{"formula": "Mg2Au", "space_group": "Pnma", "property": "core-level shift in X-ray photoemission", "of": {"line": "Au 4f", "reference": "gold, in space group 225"}, "method": {"name": "r²SCAN without spin–orbit coupling, with a core electron lifted to the Fermi level on one atom in a supercell of 48 atoms, and the valence electrons relaxed (ΔSCF). Our own script subtracts the reference crystal's result", "program": "VASP 6.6.1", "known_error": "In our tests on 43 lines of metals it missed the measured shifts by 0.3 eV on average, and Pd's and Pt's in intermetallics were about 0.6 too high."}, "notes": ["A positive shift is a higher binding energy than the reference's. The initial-state part is from the level's depth in the ground state, and the screening part is positive where the hole is screened less well than in the reference. Satellites, vibrations and surfaces are left out.", "The level's depth is from the crystal's own cell, and the screening part from two runs of the supercell with the same settings, with the hole and without. There the hole's atom is a species of its own, and the others may have softer PAW files.", "The reference was calculated at its measured structure."], "structure": {"cell": {"a": 6.098, "b": 4.448, "c": 8.4}, "sites": [["Mg", "4c", 0.0387, 0.25, 0.2], ["Mg", "4c", 0.1712, 0.25, 0.562], ["Au", "4c", 0.227, 0.25, 0.8841]], "relaxed_in": "r²SCAN", "starting_structure": "a measured one from the Crystallography Open Database"}, "values": {"binding_energy_from_the_fermi_level_eV": 84.92, "binding_energy_shift_eV": 0.92, "initial_state_part_eV": 0.85, "screening_part_eV": 0.07, "counted_from": "the Fermi level", "reference_counted_from": "the Fermi level"}, "ground_state": {"method": "r²SCAN", "program": "our DFT code", "energy_above_hull_meV_per_atom": 0, "magnetic_order": "none"}, "run_times": {"this_property": ["VASP, r²SCAN ground state with its core levels, 2 runs: 14 s (1 atom, 23×23×23 k-mesh) and 2.9 min (12 atoms, 384 k-points) on 16 vCPUs (AMD EPYC).", "VASP, r²SCAN ΔSCF core-level binding energy from a ground state and a core-hole run, 2 runs: 2.1 min (27 atoms, 4×4×4 k-mesh) and 13 min (48 atoms, 3×3×3 k-mesh) on 16 vCPUs (AMD EPYC).", "Together these used 4.8 vCPU-hours.", "Its runs, timed or not, include those on its reference."]}}